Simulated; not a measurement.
{"material": "amorphous Si₆₉Ba₂₅Al₆ oxide", "nominal_atomic_percent": {"Al": 2.21, "Ba": 9.19, "O": 63.24, "Si": 25.37}, "how_its_cells_were_made": "The learned potential PET-MAD-S 1.6 cooled 6 melts of about 98 atoms (starting temperature 4000 to 4400 K) at 87 to 97 K/ps, with its pressure corrected to DFT's, to 45% of their starting temperature, and then to 300 K in a few ps. VASP, in r²SCAN+rVV10 without spin, then relaxed each glass's atoms and volume at 0 K. Springs kept the hot anions from pairing. So fast a quench leaves more disorder than a real glass has, and the composition may really crystallise or unmix.", "cell": "Number 3 of 6. One cell's values scatter about the glass's.", "atoms_in_the_cell": {"Al": 2, "Ba": 9, "O": 62, "Si": 25}, "structure": {"method": "A learned potential's quench, last relaxed in r²SCAN+rVV10 by our DFT code.", "cubic_cell_side_angstrom": 11.635, "positions_angstrom": {"Al": [[1.13, 2.66, 2.58], [3.25, 1.94, 6.55]], "Ba": [[4.92, 3.8, 10.1], [9.9, 7.66, 0.04], [7.35, 6.46, 8.71], [2.18, 5.69, 4.5], [4.32, 9.6, 5.19], [4.8, 0.19, 1.36], [11.33, 6.88, 7.94], [6.77, 1.37, 5.09], [2.42, 6.92, 11.11]], "O": [[4.96, 8.03, 1.06], [3.66, 2.46, 0.73], [6.24, 8.61, 3.25], [1.23, 1.35, 3.7], [8.97, 1.12, 10.09], [10.34, 7.85, 5.34], [0.3, 9.7, 7.45], [4.74, 2.84, 6.22], [9.33, 5.16, 7.54], [6.06, 6.12, 2.58], [6.73, 10.9, 6.39], [3.1, 11.07, 3.11], [9.57, 5.19, 1.37], [10.8, 5.26, 5.44], [6.16, 4.37, 7.89], [7.22, 7.66, 11.14], [1.34, 10.72, 5.13], [4.55, 10.98, 9.37], [8.61, 3.68, 5.41], [8.49, 6.16, 4.51], [1.96, 10.6, 9.2], [0.53, 2.73, 8.59], [10.66, 2.88, 6.53], [6.63, 11.17, 3.28], [1.11, 1.94, 0.97], [8.93, 10.22, 10.85], [11.01, 11.11, 9.52], [2.63, 3.66, 2.79], [11.61, 3.99, 2.68], [0.37, 6.14, 0.93], [6.59, 9.37, 8.6], [10.36, 10.49, 5.61], [10.85, 6.49, 3.17], [3.16, 1.21, 8.15], [8.28, 9.66, 1.74], [4.17, 9.0, 7.57], [2.82, 0.73, 10.78], [2.74, 4.15, 8.18], [8.67, 10.97, 8.28], [0.23, 8.62, 9.89], [3.39, 0.69, 5.31], [7.94, 0.49, 0.76], [8.93, 5.47, 10.5], [1.94, 6.46, 6.99], [3.92, 6.24, 9.05], [6.36, 10.09, 0.09], [5.25, 3.58, 2.32], [0.82, 5.33, 9.54], [7.59, 4.08, 3.09], [6.27, 4.77, 5.23], [8.87, 2.97, 0.16], [2.16, 3.28, 10.52], [3.81, 5.11, 0.73], [7.04, 4.72, 0.58], [8.49, 9.39, 4.24], [3.89, 7.43, 3.49], [4.16, 5.44, 6.45], [4.8, 8.57, 10.24], [1.69, 2.7, 6.2], [0.19, 0.63, 6.97], [6.48, 2.0, 10.88], [8.48, 8.9, 6.83]], "Si": [[0.41, 2.24, 7.05], [9.41, 9.19, 5.51], [9.83, 4.23, 6.37], [6.45, 4.65, 2.07], [1.46, 3.92, 9.19], [0.19, 10.82, 6.26], [3.15, 5.73, 7.75], [7.89, 10.55, 0.43], [9.42, 11.29, 9.66], [11.11, 5.33, 1.96], [7.71, 4.73, 4.56], [5.2, 7.5, 2.6], [10.09, 6.44, 4.57], [4.94, 9.46, 8.85], [7.54, 10.11, 7.5], [3.76, 3.83, 1.66], [7.99, 1.72, 11.25], [0.48, 9.98, 9.08], [5.91, 8.49, 11.43], [3.11, 0.09, 9.29], [7.37, 9.77, 3.14], [5.35, 4.32, 6.53], [2.27, 2.06, 11.55], [2.24, 0.21, 4.21], [8.65, 4.58, 0.15]]}}, "density": {"method": "The volume that VASP's r²SCAN+rVV10 gave after the learned potential's quench.", "known_error": "It was 4% from the measured density (root mean square) in 45 oxide glasses and dense films.", "g_per_cm3": 3.15}, "thermal_conductivity": {"method": "Calculated by the harmonic theory of Allen and Feldman, in r²SCAN+rVV10 without spin, by our plane-wave PAW DFT code. That relaxed the cell's atoms again at its volume, to 0.003 eV/Å, and found its force constants by perturbation theory, at 500 eV and Γ. They were interpolated to 4×4×4 wavevectors, with the long-ranged forces of the Born charges. A mode's diffusivity sums its couplings to the others by the heat flux, and we gave that sum's delta function a Gaussian's standard deviation of 1.4 meV, which is four spacings of the lower half of the modes. The modes have Bose–Einstein statistics, and the structure is frozen at every temperature. Anharmonicity, the long free paths of sound waves, any electrons' heat and a film's interfaces are left out.", "known_error": "It usually reads low, and it failed its check on films. For about 55 bulk oxide glasses at room temperature, it gave a median 0.8 of the measured value, and 0.65 to 1.1 for eight in ten. About a quarter of those were measured as diffusivities, which we multiplied by our own heat capacities. For 19 oxide and nitride films the median was 0.8 too, but that range was 0.5 to 1.6, and it predicted the changes between one laboratory's films no better than assuming none. In–Zn and In–Ga–Zn oxides read 0.45 to 0.75, and no oxide of Hf or Zr could be checked. Other temperatures are nearly unchecked, and the cold values can be much lower still, as Si₃N₄'s was at 100 K.", "at_300_k_w_per_m_k": 0.629, "along_x_y_and_z_at_300_k_w_per_m_k": [0.658, 0.555, 0.675], "by_temperature_w_per_m_k": {"100 K": 0.341, "150 K": 0.453, "200 K": 0.531, "250 K": 0.587, "300 K": 0.629, "400 K": 0.688, "500 K": 0.725, "600 K": 0.75}}, "dielectric_response": {"method": "Perturbation theory in r²SCAN+rVV10 by our DFT code, on a shifted 2×2×2 mesh, with the ions' part from the harmonic modes at Γ. One soft mode can dominate that part in a cell.", "known_error": "These weren't themselves checked against measurements. In 356 oxide cells both constants were a median 2% above those of a method in VASP, whose static constant erred by about 25% against measured oxides. That one was 1.6 to 1.8 times too high for five of nine films with much La or Zr, and only 0.4 to 0.6 of the four highest measured constants, those of Nb₂O₅, SrTa₂O₆, LaLuO₃ and a bismuth borate.", "electronic_dielectric_constant": 2.42, "static_dielectric_constant": 7.24, "mean_born_charges_e": {"Al": 2.68, "Ba": 2.56, "O": -1.72, "Si": 3.12}}, "run_times": ["r²SCAN+rVV10 relaxation, perturbation theory with a field and Allen–Feldman sums in our DFT code (98 atoms): 502 s on 16 vCPUs (AMD EPYC)."]}